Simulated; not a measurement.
{"formula": "ZnSe", "space_group": "R3m", "property": "orbital make-up of the electronic states", "method": {"name": "r²SCAN, with Löwdin's projections of the states", "program": "our DFT code", "known_error": "In our tests on 61 crystals, our DFT code and VASP agreed within 0.05 eV on a centre and 1 point on a share nine times in ten, but another choice of orbitals often changes a share by 10 to 60% of itself, and typically moves a centre by 0.1 eV, or by 0.3 for an early metal's d and 0.7 for a metal's p."}, "notes": ["Our DFT code projects the states on free atoms' orbitals, made orthogonal by Löwdin's method, and our own script averages over energy, so counts and shares are approximate.", "A shell's centre is the mean energy of the middle 80% of its filled states, over all its element's atoms, and its marks are the means around their 10% and 90% points. Its count includes its share of the bonds, so a formally empty shell has one too.", "In our tests against measurement (in arXiv:1505.05245 and arXiv:2007.11150), r²SCAN put the d states of Zn and Cd 1.6 to 3.2 eV too high.", "Energies are from the valence-band top, and states are counted down to −17 eV. A shell may have gaps between its marks, so its centre is a mean and needn't be a level. Weight in a distant band can pull a mark far out, and the centre too.", "The shares of the highest filled and the lowest empty state are means over any states that are degenerate with them. Those within 0.3 eV can differ, since a flatter band nearby can outweigh that state.", "These states are calculated without spin–orbit coupling, which would split Se 4p.", "The remaining notes are on the crystal's structure and ground state.", "The gap in r²SCAN is typically 20 to 30% too narrow, by our tests."], "caution": "Some of these results are doubtful; see the notes after them.", "values": {"filled_shells": {"Zn 3d": {"electrons_per_atom": 10.0, "centre_eV": -6.43, "lower_mark_eV": -6.7, "upper_mark_eV": -5.9}, "Se 4p": {"electrons_per_atom": 5.2, "centre_eV": -2.5, "lower_mark_eV": -5.5, "upper_mark_eV": -0.9}}, "shares_within_0.3_eV_of_the_valence_band_top_percent": {"Se 4p": 91, "Zn 3d": 7, "the rest": 2}, "shares_within_0.3_eV_of_the_conduction_band_bottom_percent": {"Se 4p": 7, "the rest": 93}, "shares_of_the_highest_filled_state_percent": {"Se 4p": 91, "Zn 3d": 7, "the rest": 1}, "shares_of_the_lowest_empty_state_percent": {"the rest": 100}}, "structure": {"cell": {"a": 4.001, "c": 49.239}, "sites": [["Zn", "3a", 0, 0, 0], ["Zn", "3a", 0, 0, 0.1334], ["Zn", "3a", 0, 0, 0.2668], ["Zn", "3a", 0, 0, 0.4001], ["Zn", "3a", 0, 0, 0.5335], ["Se", "3a", 0, 0, 0.0499], ["Se", "3a", 0, 0, 0.1833], ["Se", "3a", 0, 0, 0.3166], ["Se", "3a", 0, 0, 0.45], ["Se", "3a", 0, 0, 0.5834]], "relaxed_in": "r²SCAN", "starting_structure": "a calculated one from the Alexandria database"}, "ground_state": {"method": "r²SCAN", "program": "our DFT code", "energy_above_hull_meV_per_atom": 0, "magnetic_order": "none"}, "notes_on_the_results": {"notes": ["The rest of the states lies in shells that aren't named, such as most elements' outer s, or in no orbital, as between the atoms. At the conduction-band bottom it is so large that the named shells are a poor description. Most metals' empty p shells aren't projected on, so their neighbours' counts and shares take in part of that weight."]}, "run_times": {"this_property": ["Our DFT code, r²SCAN single point with density of states (10 atoms, 7×7×7 k-mesh, 16×16×16 k-mesh for the density of states): 70 s on 16 vCPUs (AMD EPYC)."]}}